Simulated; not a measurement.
{"formula": "CaLaAgSn", "space_group": "F-43m", "property": "Bader charges", "method": {"name": "r²SCAN, with Bader's analysis of the density", "program": "our DFT code", "known_error": "In our tests on over 100 crystals, our DFT code's and VASP's mean charges of an element differed by 0.01 e in the median, and by about 0.3 e at most, in perchlorates, where our DFT code's match a calculation with all the electrons."}, "notes": ["A Bader charge is not an oxidation state: in a salt it's usually smaller, and in an alloy it also counts how the atoms share the space.", "Our own script averages the atoms' charges, and gives any maximum of the density on a bond between two like atoms of a non-metal or metalloid to those atoms.", "Electrons between the atoms, as in an electride, count as an atom's unless the density has a maximum there.", "The values leave out spin–orbit coupling."], "values": {"mean_charges_e": {"Ca": 1.35, "La": 1.36, "Ag": -1.03, "Sn": -1.68}, "mean_basin_volumes_Å3": {"Ca": 15.2, "La": 25.1, "Ag": 31.5, "Sn": 41.0}}, "structure": {"cell": {"a": 7.671}, "sites": [["Ca", "4a", 0, 0, 0], ["La", "4b", 0.5, 0.5, 0.5], ["Ag", "4c", 0.25, 0.25, 0.25], ["Sn", "4d", 0.75, 0.75, 0.75]], "relaxed_in": "r²SCAN", "starting_structure": "a calculated one from the Alexandria database"}, "ground_state": {"method": "r²SCAN", "program": "our DFT code", "energy_above_hull_meV_per_atom": 28, "magnetic_order": "none"}, "run_times": {"this_property": ["Our DFT code, r²SCAN single point with Bader charges (4 atoms, 12×12×12 k-mesh): 16 s on 4 vCPUs (AMD EPYC)."]}}